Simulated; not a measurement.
{"formula": "SrMg2Bi2", "space_group": "P-3m1", "property": "a calculation that gave no result", "of": {"calculation": "a search for hops corrected by DFT", "settings": {"ion": "Bi", "by": "interstitial", "charge": 0, "directions": 1}}, "method": {"name": "a search for hops corrected by DFT, for the crystal as relaxed in r²SCAN+rVV10", "program": "UPET 0.3.1, and the DFT code"}, "notes": ["The remaining notes are on the crystal's structure and ground state.", "The ground state's two gaps alone don't show whether spin–orbit coupling has inverted the bands.", "Without spin–orbit coupling, the gap in r²SCAN+rVV10 of a compound of Pb, Bi or Po can be far wider than the real one, as it is in PbTe and Bi₂Te₃.", "With spin–orbit coupling a gap in r²SCAN+rVV10 is usually too narrow, unless the bands are inverted, so it needn't be nearer the real one than the gap without."], "structure": {"cell": {"a": 4.798, "c": 7.936}, "sites": [["Sr", "1a", 0, 0, 0], ["Mg", "2d", "1/3", "2/3", 0.3742], ["Bi", "2d", "1/3", "2/3", 0.7467]], "relaxed_in": "r²SCAN+rVV10", "starting_structure": "a calculated one from the Materials Project"}, "ground_state": {"method": "r²SCAN+rVV10", "program": "dft", "energy_above_hull_meV_per_atom": 0, "magnetic_order": "none"}, "notes_on_the_results": {"notes": ["No barrier is given for interstitial Bi in a neutral cell, since DFT didn't settle the saddle in 10 steps from the learned potential's structure. The search ran in the learned potential PET-MAD, in a supercell of 45 atoms that repeats every 11.5 Å, with the crystal's lattice held. The supercell is neutral, but its interstitial may pass charge to the crystal's bands, and a real one may be charged. As the potential relaxes it in this supercell, without DFT, the interstitial is at (0.00, 0.00, 0.50), with 6 Mg at 3.10 Å and 6 Bi at 3.44 to 3.48 Å. Energies are counted from the interstitial's lowest form, and the potential's values, in the same supercell, are in brackets. Those values, all of the potential's other figures below and the lengths of the hops come from structures that the potential relaxed and DFT didn't. The hop calculated in r²SCAN+rVV10 is one of 4.80 Å along a, with its saddle at 1.75 eV (0.94). DFT's steps broke off before they had settled the saddle at 1.75 eV, so that energy is only the last step's, and is no result. The potential's own energies, on structures that it relaxed and DFT didn't, give 0.92 eV in this supercell. DFT has no energy for the saddle that limits the path, so none of its figures counts as a value. For such a defect a potential can be much farther from DFT than for a simple ion in a salt. In the supercell the potential has 0.94 eV for the saddle that limits its own easiest path, and on the same structures, with no atom moved, a second potential, PET-OMat, has 0.69 eV."]}, "run_times": {"this_calculation": ["The learned potential PET-MAD, relaxations and nudged elastic bands for an interstitial's hops, then single points of the smaller cell in PET-OMat (46 atoms, at least 2 paths, minima and saddles relaxed again with 316 atoms): 2.4 min on 16 vCPUs (AMD EPYC).", "The learned potential PET-MAD, finite-difference Hessian to precondition DFT's steps, 2 runs (46 atoms): 17 to 18 s each on 4 vCPUs (AMD EPYC).", "r²SCAN+rVV10 single point, 16 runs (46 atoms, 1 k-point, spin-polarised): 14 to 45 s each on 16 vCPUs (Intel Xeon), summing to 7.1 min.", "Together these used 2.6 vCPU-hours."]}}